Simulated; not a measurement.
{"material": "Ni(001) on GaPO₄(01−12) (berlinite structure)", "family": "metal films on oxides and halides", "design": {"metal": "Ni(001)", "substrate": "GaPO4(01-12)"}, "interface": "Ni(001) on GaPO₄(01−12) (berlinite structure)", "metal_structure": "fcc", "model": "A clean film on a clean face, at 0 K. It is strained to a common cell with at least six of its atoms to a layer, and never to a smaller one or a multiple of that, even where the two lattices match, so it usually meets the face at many different sites. The work of adhesion is the work to part them, or twice the metal's surface energy if that is less. The contact angle follows from it by the Young–Dupré equation.", "method": "r²SCAN+rVV10 with PAW at 450 eV, in the DFT code. The learned potential PET-MAD searched for the face's reconstruction and the film's placing, and DFT relaxed the lowest that it found, with the ceramic's lower half held and the film's outer layers rigid. There is no dipole correction. Each material's crystal and surface energy, and an insulator's band edges, were calculated once beforehand, and aren't among this design's timed runs.", "check_against_measurements": {"summary": "The work of adhesion was compared with published wetting, mostly read at second hand (Harding 1970, Ogino 1973, Li 1992, Gladkikh 2015, and others). Nearly all is of liquid drops, whose works were divided by 0.78, the median ratio of the liquids' measured tensions to the calculated surface energies. On 46 pairs, changes were 0.73 J/m² off, against 0.84 for predicting none, but changes of substrate alone were no better than predicting none, and Fe, Co and Ni on silica came out about 1 J/m² too low. So the least change is supported only for a change of metal. A single contact angle, fitted to all pairs, does better, at 0.60. Pairs that reacted in the laboratory were left out, though some are allowed here, such as Ti on MgO. The angle was not scored, and the height and the barrier are unchecked. Three pairs that were found later, on Y₂O₃ and BaTiO₃, were missed by 0.4 to 0.6 J/m², and leave those figures nearly as they are. Only 16 of the listed crystals were compared, so the rest are unchecked, as are films of Sb, Bi and compounds.", "properties": {"work of adhesion": {"bar": "missed, with an error in a change of 0.73 J/m² where at most 0.45 was allowed, and 73% of signs right where 80% were needed", "least_change_taken_as_resolved": "0.8 J/m²"}}, "failed": {"a work of adhesion's change between two substrates": "an error in a change of 0.68 J/m², against a bar of 0.45 and 0.60 for predicting no change"}}, "known_limit": "The work to part is the strained film's, while the metal's surface energy is the unstrained one. The contact angle, the cap on the work of adhesion and any interface energy therefore mix the two, and may be biased where the strain changes the film's area by over 5%, as it does in this cell. The size of that bias wasn't calculated.", "warnings": ["The pair was screened for reactions by a potential with no spin, which can miss this metal's."], "caution": "Some of these results are doubtful; see the notes after them.", "work_of_adhesion_J_per_m2": 1.17, "work_to_part_J_per_m2": 1.17, "work_to_part_before_sides_relax_J_per_m2": 2.37, "work_to_part_by_PET_MAD_J_per_m2": 0.94, "given_back_as_sides_relax_J_per_m2": {"film": 0.06, "ceramic": 1.15}, "contact_angle_degrees": 127, "metal_surface_energy_J_per_m2": 2.91, "ceramic_surface_energy_mean_of_both_faces_J_per_m2": 1.03, "first_layer_above_highest_ceramic_atom_angstrom": 1.49, "first_layer_to_nearest_ceramic_atom": {"Ni–O": {"least_angstrom": 1.98, "mean_angstrom": 2.64, "film_atoms": 12, "film_atoms_near_the_least": 5, "near_means_within_angstrom": 0.35}, "Ni–Ga": {"least_angstrom": 2.32, "mean_angstrom": 3.59, "film_atoms": 12, "film_atoms_near_the_least": 2, "near_means_within_angstrom": 0.35}, "Ni–P": {"least_angstrom": 3.04, "mean_angstrom": 3.57, "film_atoms": 12, "film_atoms_near_the_least": 4, "near_means_within_angstrom": 0.35}}, "in_the_top_angstrom_of_a_cell_of_the_bare_face": "5 O", "area_angstrom2": 67.1, "film_principal_strains": [-0.0117, -0.0578], "angle_as_laid_between_film_shortest_in_plane_bond_and_face_shortest_repeat_degrees": 0.0, "k_mesh": [5, 2, 1], "electron_barrier_with_HSE06_edges_eV": 1.57, "ceramic_HSE06_gap_on_its_mesh_eV": 6.73, "barrier_range_over_the_middle_atoms_eV": 1.29, "barrier_definition": "The bulk's HSE06 conduction edge, lined up on the electrostatic potential at the slab's middle atoms, less the slab's r²SCAN+rVV10 Fermi level. The range is the span of those atoms' line-ups. That span is between single sites of a thin, relaxed slab, and isn't the mean's error. In 173 test designs the innermost atoms alone moved the mean by at most about 0.25 eV.", "bulk_HSE06_and_r2SCAN_edges_seconds_on_16_CPUs": 39, "crystals": ["GaPO₄ is indexed in P3121, with a = 4.845 Å, c = 11.027 Å, as DFT relaxed it. It started from the Crystallography Open Database's entry 1518035, which PET-MAD relaxed first."], "structure_relaxed_by_PET_MAD": {"cell_angstrom": [[4.845, 0.0, 0.0], [0.0, 13.857, 0.0], [0.0, 0.0, 27.11]], "elements": ["O", "O", "O", "O", "Ga", "P", "O", "O", "Ga", "P", "O", "O", "P", "Ga", "O", "O", "O", "O", "O", "O", "O", "O", "Ga", "P", "O", "O", "Ga", "P", "O", "O", "P", "Ga", "O", "O", "O", "O", "O", "O", "O", "O", "Ga", "P", "O", "O", "Ga", "P", "O", "O", "P", "Ga", "O", "O", "O", "O", "Ni", "Ni", "Ni", "Ni", "Ni", "Ni", "Ni", "Ni", "Ni", "Ni", "Ni", "Ni", "Ni", "Ni", "Ni", "Ni", "Ni", "Ni", "Ni", "Ni", "Ni", "Ni", "Ni", "Ni", "Ni", "Ni", "Ni", "Ni", "Ni", "Ni", "Ni", "Ni", "Ni", "Ni", "Ni", "Ni", "Ni", "Ni", "Ni", "Ni", "Ni", "Ni", "Ni", "Ni", "Ni", "Ni", "Ni", "Ni"], "positions_angstrom": [[3.423, 12.635, 5.5], [2.491, 5.379, 5.709], [3.351, 7.735, 6.13], [0.711, 1.066, 6.092], [3.597, 4.092, 6.609], [2.58, 11.627, 6.325], [2.189, 10.275, 5.687], [2.703, 2.506, 6.592], [4.74, 13.369, 6.599], [2.809, 6.449, 6.788], [3.576, 11.097, 7.419], [0.46, 3.511, 6.568], [1.225, 2.236, 6.932], [3.256, 9.304, 7.031], [1.346, 12.3, 6.93], [3.885, 5.675, 7.597], [1.622, 6.862, 7.692], [3.688, 13.845, 8.04], [1.105, 1.915, 8.437], [3.729, 8.66, 8.71], [0.649, 10.251, 9.437], [3.189, 3.619, 9.442], [1.326, 6.473, 9.5], [3.752, 13.405, 9.506], [3.016, 12.082, 9.761], [0.376, 4.962, 9.894], [2.193, 2.157, 9.899], [4.608, 9.086, 9.899], [0.376, 13.209, 9.904], [2.968, 6.068, 10.198], [3.741, 4.771, 10.286], [1.341, 11.692, 10.357], [3.149, 0.693, 10.366], [0.637, 7.898, 10.345], [3.743, 9.471, 11.105], [1.299, 2.602, 11.551], [3.722, 4.3, 11.771], [1.513, 11.144, 12.137], [3.183, 12.714, 13.14], [1.183, 5.956, 12.467], [4.011, 8.894, 12.812], [1.438, 1.852, 12.995], [0.57, 0.632, 13.097], [3.14, 7.32, 13.194], [0.56, 4.277, 12.451], [2.358, 11.458, 13.388], [2.898, 1.648, 13.27], [0.908, 8.411, 13.112], [1.637, 7.096, 13.41], [3.865, 0.24, 14.221], [0.848, 3.086, 13.829], [3.328, 10.282, 13.783], [1.405, 11.568, 14.606], [1.335, 6.672, 14.845], [4.082, 15.022, 16.326], [4.017, 12.644, 16.296], [3.774, 10.232, 16.198], [4.027, 7.886, 16.369], [4.048, 5.448, 16.342], [2.939, 17.151, 16.103], [6.514, 15.028, 16.332], [6.449, 12.679, 16.198], [6.184, 10.277, 16.175], [6.468, 7.937, 16.296], [6.497, 5.414, 16.28], [5.353, 17.133, 15.932], [5.243, 16.04, 18.092], [5.263, 13.726, 18.052], [5.138, 11.416, 18.031], [5.192, 9.113, 18.027], [5.244, 6.758, 18.077], [5.222, 4.439, 18.076], [2.821, 16.025, 18.135], [2.818, 13.717, 18.054], [2.72, 11.409, 18.021], [2.751, 9.097, 18.035], [2.816, 6.762, 18.076], [2.782, 4.461, 18.111], [4.006, 14.865, 19.877], [4.006, 12.555, 19.877], [4.006, 10.246, 19.877], [4.006, 7.936, 19.877], [4.006, 5.627, 19.877], [4.006, 17.174, 19.877], [6.429, 14.865, 19.877], [6.429, 12.555, 19.877], [6.429, 10.246, 19.877], [6.429, 7.936, 19.877], [6.429, 5.627, 19.877], [6.429, 17.174, 19.877], [5.218, 16.02, 21.61], [5.218, 13.71, 21.61], [5.218, 11.401, 21.61], [5.218, 9.091, 21.61], [5.218, 6.782, 21.61], [5.218, 4.472, 21.61], [2.795, 16.02, 21.61], [2.795, 13.71, 21.61], [2.795, 11.401, 21.61], [2.795, 9.091, 21.61], [2.795, 6.782, 21.61], [2.795, 4.472, 21.61]]}, "structure_relaxed_by_DFT": {"cell_angstrom": [[4.845, 0.0, 0.0], [0.0, 13.857, 0.0], [0.0, 0.0, 27.11]], "elements": ["O", "O", "O", "O", "Ga", "P", "O", "O", "Ga", "P", "O", "O", "P", "Ga", "O", "O", "O", "O", "O", "O", "O", "O", "Ga", "P", "O", "O", "Ga", "P", "O", "O", "P", "Ga", "O", "O", "O", "O", "O", "O", "O", "O", "Ga", "P", "O", "O", "Ga", "P", "O", "O", "P", "Ga", "O", "O", "O", "O", "Ni", "Ni", "Ni", "Ni", "Ni", "Ni", "Ni", "Ni", "Ni", "Ni", "Ni", "Ni", "Ni", "Ni", "Ni", "Ni", "Ni", "Ni", "Ni", "Ni", "Ni", "Ni", "Ni", "Ni", "Ni", "Ni", "Ni", "Ni", "Ni", "Ni", "Ni", "Ni", "Ni", "Ni", "Ni", "Ni", "Ni", "Ni", "Ni", "Ni", "Ni", "Ni", "Ni", "Ni", "Ni", "Ni", "Ni", "Ni"], "positions_angstrom": [[3.423, 12.635, 5.5], [2.491, 5.379, 5.709], [3.351, 7.735, 6.13], [0.711, 1.066, 6.092], [3.597, 4.092, 6.609], [2.58, 11.627, 6.325], [2.189, 10.275, 5.687], [2.703, 2.506, 6.592], [4.74, 13.369, 6.599], [2.809, 6.449, 6.788], [3.576, 11.097, 7.419], [0.46, 3.511, 6.568], [1.225, 2.236, 6.932], [3.256, 9.304, 7.031], [1.346, 12.3, 6.93], [3.885, 5.675, 7.597], [1.622, 6.862, 7.692], [3.688, 13.845, 8.04], [1.105, 1.915, 8.437], [3.729, 8.66, 8.71], [0.649, 10.251, 9.437], [3.189, 3.619, 9.442], [1.326, 6.473, 9.5], [3.752, 13.405, 9.506], [3.016, 12.082, 9.761], [0.376, 4.962, 9.894], [2.193, 2.157, 9.899], [4.608, 9.086, 9.899], [0.376, 13.209, 9.904], [2.976, 6.069, 10.16], [3.746, 4.772, 10.294], [1.339, 11.691, 10.384], [3.15, 0.695, 10.344], [0.657, 7.908, 10.309], [3.738, 9.448, 11.094], [1.273, 2.608, 11.493], [3.72, 4.316, 11.772], [1.483, 11.146, 12.125], [3.16, 12.739, 13.074], [1.184, 5.965, 12.37], [4.014, 8.899, 12.831], [1.422, 1.834, 12.932], [0.556, 0.614, 13.014], [3.135, 7.312, 13.11], [0.546, 4.297, 12.492], [2.356, 11.479, 13.366], [2.887, 1.65, 13.184], [0.916, 8.41, 13.038], [1.635, 7.091, 13.348], [3.85, 0.252, 14.204], [0.832, 3.051, 13.783], [3.344, 10.318, 13.718], [1.419, 11.564, 14.58], [1.32, 6.638, 14.758], [4.029, 14.989, 16.34], [3.993, 12.63, 16.338], [3.937, 10.204, 16.282], [3.962, 7.87, 16.385], [4.013, 5.401, 16.36], [2.87, 17.129, 16.062], [6.457, 15.037, 16.358], [6.424, 12.696, 16.201], [6.338, 10.242, 16.185], [6.388, 7.916, 16.276], [6.455, 5.376, 16.273], [5.286, 17.114, 15.927], [5.207, 16.023, 18.114], [5.229, 13.709, 18.075], [5.178, 11.402, 18.029], [5.172, 9.084, 18.053], [5.204, 6.739, 18.06], [5.225, 4.428, 18.1], [2.792, 16.012, 18.144], [2.782, 13.703, 18.077], [2.753, 11.398, 18.026], [2.737, 9.076, 18.054], [2.771, 6.743, 18.061], [2.78, 4.444, 18.117], [3.988, 14.849, 19.897], [3.988, 12.54, 19.897], [3.988, 10.23, 19.897], [3.988, 7.921, 19.897], [3.988, 5.611, 19.897], [3.988, 17.158, 19.897], [6.411, 14.849, 19.897], [6.411, 12.54, 19.897], [6.411, 10.23, 19.897], [6.411, 7.921, 19.897], [6.411, 5.611, 19.897], [6.411, 17.158, 19.897], [5.2, 16.004, 21.63], [5.2, 13.694, 21.63], [5.2, 11.385, 21.63], [5.2, 9.075, 21.63], [5.2, 6.766, 21.63], [5.2, 4.456, 21.63], [2.777, 16.004, 21.63], [2.777, 13.694, 21.63], [2.777, 11.385, 21.63], [2.777, 9.075, 21.63], [2.777, 6.766, 21.63], [2.777, 4.456, 21.63]]}, "notes_on_the_results": {"warnings": ["The ceramic's top, from which the height is taken, is at its highest O, and 0.40 Å above the bare face's. Of the atoms in its outer 1 Å, 3 of 5 O have risen by 0.13 to 0.48 Å, 1 of 1 Ga has risen by 1.06 Å, 1 of 1 P has risen by 0.32 Å and 1 of 5 O has sunk by 0.37 Å. The rest have kept their heights within 0.1 Å."]}, "run_times": ["search of a film's placings with PET-MAD (102 atoms): 254 s on 16 vCPUs (AMD EPYC).", "r²SCAN+rVV10 relaxation of a slab (102 atoms): 656 s on 60 vCPUs (Intel Xeon).", "r²SCAN+rVV10 relaxation of a slab, 5 runs (48 to 54 atoms): 80 to 823 s each on 16 vCPUs (AMD EPYC, Intel Xeon).", "r²SCAN+rVV10 levels of a slab (102 atoms): 94 s on 60 vCPUs (AMD EPYC)."]}